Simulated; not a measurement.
{"material": "AlN with Sc on 41.7% of the cation sites, as a (0001) film at +1% biaxial strain", "wanted": "its permittivity, stiffness and piezoelectric constants", "series": ["AlN with n Sc on cation sites, in a cell of 48 formula units, as a film at +1% strain: the number n changes", "AlN with 20 Sc on cation sites, in a cell of 48 formula units, as a film: the strain changes"], "method": "Plane-wave PAW DFT in our DFT code, at 0 K, in a neutral periodic cell of 48 formula units, Al28Sc20N48, with a smooth cutoff centred at 570 eV (510 in HSE06). Structures were searched with the learned potential PET-MAD, and relaxed on the forces of r²SCAN+rVV10. The cations are in one fixed quasi-random arrangement. The film is a bulk cell with no surfaces, whose plane is held at this strain from the same composition's stress-free wurtzite phase (positive is tensile). Its height is free. Values in r²SCAN, PBEsol and LDA are each relaxed again in that functional, on its own lattice. Gaps are between the last filled and the first empty level on four k-points that include Γ, after a search for lower electronic states, and HSE06's are on the r²SCAN+rVV10 structures. Optical permittivities and Born charges are by perturbation theory, on k-points that our DFT code refines. The ions' harmonic response, the stiffness and the Berry phases are by finite differences on the k-point (¼, ¼, ¼).", "definitions": "Permittivities are relative and at fixed strain, stiffnesses are at fixed field, and piezoelectric constants are the proper ones. All are those of one domain, with no part from moving walls, hopping defects or a change of phase. Axis 3 is c, from a cation to the anion that it bonds along c, and the tensors are averaged about it. d33f = e33/C33 and e31f = e31 − e33·C13/C33 are a clamped film's, kt² = e33²/(e33² + ε₀·ε33·C33), and the sound speed is the longitudinal one at open circuit. Stiffnesses are the slopes of the stress in the strained state, and C13 is that of σ3. The effective polar frequency is that at which one vibration with all the Born charges' strength would give the ions' part of the permittivity. The shifts are means along axis 3, for a field or a strain along it, and linearity is tested only there. Coordinations are Hoppe's effective ones.", "known_errors": ["Mean errors of r²SCAN+rVV10 against measurements at room temperature, with marks that were set beforehand: undoped wurtzites' stiffness, 5% on 15 values (mark 10%); undoped wurtzites' piezoelectric constants, 17% on 6 values (mark 20%); undoped wurtzites' static permittivity, 8% on 5 values (mark 15%); AlScN's stiffness, 5% on 14 values (mark 10%) and 8% on 6 changes with doping (mark 50%); AlScN's piezoelectric constants e, 10% on 11 values (mark 20%) and 22% on 2 changes with doping (mark 50%); AlScN's piezoelectric constants d, 13% on 7 values (mark 30%); d33 in wurtzite alloys other than AlScN, 57% on 4 values (mark 30%), which misses; their gain in d33, 37% on 6 changes with doping (mark 50%); AlN alloys' coupling, 36% on 7 values (mark 30%) and 65% on 2 changes with doping (mark 50%), which misses; AlN alloys' sound speed, 6% on 5 values (mark 7%) and 20% on 3 changes with doping (mark 50%); AlN alloys' static permittivity, 19% on 8 values (mark 20%); wurtzites' optical permittivity, 12% on 11 values (mark 10%) and 37% on 5 changes with doping (mark 50%), which misses.", "For AlN and its alloys alone, the sizes were off by these amounts: static permittivity −35 to +15% (9 values); constants e −13 to +24% (14 values); constants d −22 to +28% (9 values); coupling −4 to +94% (7 values); stiffness −16 to +14% (19 values); optical permittivity −6 to −3% (3 values).", "Most alloys' measured values are films' or resonators', and laboratories differ by up to about half, so that error may not all be the method's. Strained films, GaN's piezoelectric constants and hosts other than AlN, GaN and ZnO weren't checked against measurements.", "Against denser k-meshes, in three alloys, the semilocal permittivities, stiffnesses and e33 moved by 0.2% at most, and the shears' e by under 2%.", "In 8 polar cells VASP, along our DFT code's patterns of shifts, differed on average by 12.6% in the ions' part of ε33, 1.2% in e33 and 0.3% in C33.", "In 12 nitride alloys, the standard deviation between two or three quasi-random arrangements was 0 to 8% in e33, 1 to 12% in d33f and 0 to 5% in ε33."], "doubts": ["Some of these results are doubtful; see the notes after them."], "phases": {"wurtzite": {"static_permittivity_33": {"r²SCAN+rVV10": 15.52, "r²SCAN": 15.16, "PBEsol": 17.42, "LDA": 18.2}, "static_permittivity_11": {"r²SCAN+rVV10": 9.9, "r²SCAN": 9.94, "PBEsol": 10.48, "LDA": 10.32}, "optical_permittivity_33": {"r²SCAN+rVV10": 5.47, "r²SCAN": 5.43, "PBEsol": 6.05, "LDA": 6.04}, "optical_permittivity_11": {"r²SCAN+rVV10": 5.17, "r²SCAN": 5.14, "PBEsol": 5.64, "LDA": 5.63}, "e33_C_per_m2": {"r²SCAN+rVV10": 3.39, "r²SCAN": 3.2, "PBEsol": 3.8, "LDA": 4.19}, "e31_C_per_m2": {"r²SCAN+rVV10": -0.81, "r²SCAN": -0.76, "PBEsol": -0.88, "LDA": -0.99}, "e15_C_per_m2": {"r²SCAN+rVV10": -0.15, "r²SCAN": -0.14, "PBEsol": -0.14, "LDA": -0.14}, "d33f_pm_per_V": {"r²SCAN+rVV10": 23.62, "r²SCAN": 21.31, "PBEsol": 32.33, "LDA": 36.54}, "e31f_C_per_m2": {"r²SCAN+rVV10": -4.08, "r²SCAN": -3.63, "PBEsol": -5.33, "LDA": -6.38}, "thickness_coupling_kt2_percent": {"r²SCAN+rVV10": 36.9, "r²SCAN": 33.7, "PBEsol": 44.3, "LDA": 48.8}, "C33_GPa": {"r²SCAN+rVV10": 144, "r²SCAN": 150, "PBEsol": 117, "LDA": 115}, "C11_GPa": {"r²SCAN+rVV10": 293, "r²SCAN": 291, "PBEsol": 281, "LDA": 297}, "C12_GPa": {"r²SCAN+rVV10": 152, "r²SCAN": 146, "PBEsol": 154, "LDA": 170}, "C13_GPa": {"r²SCAN+rVV10": 138, "r²SCAN": 135, "PBEsol": 138, "LDA": 148}, "C44_GPa": {"r²SCAN+rVV10": 112, "r²SCAN": 110, "PBEsol": 110, "LDA": 119}, "sound_speed_along_c_km_per_s": {"r²SCAN+rVV10": 8.17, "r²SCAN": 8.17, "PBEsol": 7.84, "LDA": 7.96}, "gap_eV": {"r²SCAN+rVV10": 3.22, "r²SCAN": 3.34, "PBEsol": 2.6, "LDA": 2.35, "HSE06": 4.07}, "lattice_constants_A": {"r²SCAN+rVV10": [3.341, 4.889], "r²SCAN": [3.34, 4.924], "PBEsol": [3.351, 4.825], "LDA": [3.335, 4.728]}, "what_explains_them_in_r²SCAN+rVV10": {"c_over_a": 1.463, "mean_u": 0.409, "least_and_most_buckling_of_a_column_A": [0.25, 0.57], "volume_per_cation_site_A3": 23.63, "density_g_per_cm3": 3.407, "by_element": {"Al": {"coordination": 4.0, "bond_A": 1.917, "bader_charge_e": 2.49, "born_charge_11_33_e": [2.67, 2.84], "shift_against_N_pm_per_MV_per_cm": 0.33, "shift_against_N_pm_per_percent_of_strain": 1.39}, "Sc": {"coordination": 4.0, "bond_A": 2.086, "bader_charge_e": 1.88, "born_charge_11_33_e": [3.01, 3.27], "shift_against_N_pm_per_MV_per_cm": 0.54, "shift_against_N_pm_per_percent_of_strain": 2.46}, "N": {"coordination": 3.8, "bond_A": 1.969, "bader_charge_e": -2.24, "born_charge_11_33_e": [-2.81, -3.02]}}, "mean_stress_in_the_plane_GPa": 2.0, "effective_polar_frequency_11_33_per_cm": [596, 439], "ions'_part_of_the_permittivity_33": {"linear": 10.05, "between fields of ±1 MV/cm": 10.04}, "with_the_ions_clamped": {"e33_C_per_m2": -0.41, "C33_GPa": 328}, "ions'_part_of_e33_C_per_m2": {"linear": 3.8, "between strains of ±0.5%": 3.81}}}}, "changes": {"from": "AlN with Sc on 41.7% of the cation sites, as a (0001) film at 0% biaxial strain", "the wurtzite phase's static permittivity along c": {"r²SCAN+rVV10": 1.45, "r²SCAN": 1.29, "PBEsol": 1.99, "LDA": 2.45, "methods_agree_on_the_sign": "yes"}, "the wurtzite phase's e33, in C/m²": {"r²SCAN+rVV10": 0.51, "r²SCAN": 0.5, "PBEsol": 0.63, "LDA": 0.66, "methods_agree_on_the_sign": "yes"}, "the wurtzite phase's d33 with its plane clamped, in pm/V": {"r²SCAN+rVV10": 6.48, "r²SCAN": 5.95, "PBEsol": 9.93, "LDA": 10.52, "methods_agree_on_the_sign": "yes"}, "the wurtzite phase's thickness coupling kt², in %": {"r²SCAN+rVV10": 8.5, "r²SCAN": 8.5, "PBEsol": 10.1, "LDA": 9.1, "methods_agree_on_the_sign": "yes"}, "the wurtzite phase's C33, in GPa": {"r²SCAN+rVV10": -24, "r²SCAN": -26, "PBEsol": -25, "LDA": -21, "methods_agree_on_the_sign": "yes"}}, "r²SCAN+rVV10_structure_of_the_wurtzite_phase": {"cell_A": [[10.023, 0.0, 0.0], [0.0, 11.573, 0.0], [0.0, 0.0, 9.778]], "fractional_positions": {"Al": "0.9983 0.0044 0.0007; 0.1654 0.2417 0.0001; 0.9934 0.0060 0.5077; 0.1514 0.2529 0.5077; 0.9948 0.1679 0.7567; 0.1572 0.4109 0.7562; 0.9941 0.6701 0.2609; 0.1573 0.9216 0.2572; 0.9911 0.4954 0.5126; 0.9954 0.6683 0.7462; 0.1597 0.9216 0.7517; 0.3339 0.1714 0.2635; 0.5034 0.4098 0.2649; 0.5119 0.2472 0.5071; 0.5028 0.7511 0.0049; 0.5103 0.9217 0.2567; 0.5051 0.9123 0.7512; 0.8343 0.2507 0.9971; 0.6762 0.0018 0.5107; 0.8346 0.2495 0.5124; 0.6758 0.1646 0.7534; 0.8313 0.4151 0.7535; 0.6623 0.4954 0.0006; 0.8376 0.9126 0.2593; 0.6805 0.5002 0.5076; 0.8321 0.7473 0.5084; 0.6726 0.6673 0.7588; 0.8407 0.9191 0.7470", "Sc": "0.0010 0.1606 0.2450; 0.1597 0.4120 0.2406; 0.9939 0.4987 0.9844; 0.1590 0.7587 0.9991; 0.1532 0.7561 0.4922; 0.3334 0.9998 0.9999; 0.4997 0.2519 0.9928; 0.3347 0.0014 0.4852; 0.3284 0.1651 0.7322; 0.5084 0.4179 0.7315; 0.3369 0.4963 0.9946; 0.3331 0.6710 0.2451; 0.3263 0.4917 0.4906; 0.5148 0.7522 0.4945; 0.3319 0.6726 0.7429; 0.6744 0.9963 0.9879; 0.6686 0.1628 0.2490; 0.8311 0.4180 0.2489; 0.8362 0.7547 0.9911; 0.6719 0.6644 0.2376", "N": "0.9960 0.9879 0.1945; 0.1784 0.2374 0.1944; 0.9929 0.1668 0.4590; 0.1425 0.4099 0.4541; 0.9993 0.0064 0.7000; 0.1457 0.2546 0.7001; 0.9982 0.1675 0.9545; 0.1641 0.4002 0.9548; 0.9962 0.5175 0.1959; 0.1527 0.7591 0.2225; 0.9834 0.6558 0.4583; 0.1479 0.9314 0.4479; 0.9966 0.4991 0.7124; 0.1504 0.7599 0.7093; 0.0002 0.6675 0.9362; 0.1547 0.9304 0.9455; 0.3362 0.0025 0.2263; 0.4901 0.2515 0.2122; 0.3309 0.1857 0.4657; 0.5201 0.4105 0.4665; 0.3345 0.9829 0.7043; 0.5165 0.2396 0.7025; 0.3235 0.1693 0.9429; 0.5098 0.4214 0.9408; 0.3441 0.4911 0.2235; 0.5030 0.7654 0.2045; 0.3330 0.6698 0.4651; 0.5212 0.9274 0.4496; 0.3161 0.4932 0.7104; 0.5189 0.7519 0.7057; 0.3401 0.6743 0.9677; 0.5024 0.9045 0.9442; 0.6755 0.9874 0.2023; 0.8355 0.2505 0.1893; 0.6749 0.1644 0.4638; 0.8341 0.4107 0.4647; 0.6723 0.9992 0.7086; 0.8341 0.2502 0.7072; 0.6784 0.1704 0.9493; 0.8175 0.4099 0.9488; 0.6510 0.4889 0.1945; 0.8463 0.7570 0.2043; 0.6842 0.6570 0.4501; 0.8357 0.9151 0.4585; 0.6858 0.5108 0.7002; 0.8325 0.7528 0.7067; 0.6579 0.6592 0.9593; 0.8511 0.9243 0.9369"}}, "notes_on_the_results": {"doubts": ["The methods disagree widely on the wurtzite phase's d33 with its plane clamped, in pm/V: from 21.31 to 36.54."]}, "run_times": ["one phase's search with PET-MAD, and its r²SCAN+rVV10 relaxations in our DFT code (96 atoms): 173 s on 4 vCPUs (AMD EPYC).", "one phase's search with PET-MAD, and its r²SCAN+rVV10 relaxations in our DFT code (96 atoms): 137 s on 8 vCPUs (AMD EPYC).", "one phase's r²SCAN+rVV10 relaxations in our DFT code as a clamped film, with starts and steps from PET-MAD (96 atoms): 223 s on 4 vCPUs (AMD EPYC).", "r²SCAN+rVV10 relaxations and responses to fields and strains, for 1 phase, in our DFT code (96 atoms): 1,691 s on 8 vCPUs (AMD EPYC).", "the phases relaxed again in r²SCAN, in our DFT code, with steps from PET-MAD (96 atoms): 103 s on 4 vCPUs (AMD EPYC).", "r²SCAN relaxations and responses to fields and strains, for 1 phase, in our DFT code (96 atoms): 834 s on 8 vCPUs (AMD EPYC).", "the phases relaxed again in PBEsol, in our DFT code, with steps from PET-MAD (96 atoms): 84 s on 4 vCPUs (AMD EPYC).", "PBEsol relaxations and responses to fields and strains, for 1 phase, in our DFT code (96 atoms): 596 s on 8 vCPUs (AMD EPYC).", "the phases relaxed again in LDA, in our DFT code, with steps from PET-MAD (96 atoms): 105 s on 4 vCPUs (AMD EPYC).", "LDA relaxations and responses to fields and strains, for 1 phase, in our DFT code (96 atoms): 605 s on 8 vCPUs (AMD EPYC).", "HSE06 single points in our DFT code, with a search for lower electronic states (96 atoms): 14 s on one H200."]}